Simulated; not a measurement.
{"title": "A matched pair for the selective deposition of HfO₂: HfCl₄, with SiMe₃(NMe₂) as the inhibitor, on W₂N(001) and on SiO₂", "precursor": "HfCl₄ [hafnium tetrachloride]", "inhibitor": "SiMe₃(NMe₂) [(dimethylamino)trimethylsilane]", "co-reactant": "H₂O [water]", "series": ["Selective deposition: HfCl₄ [hafnium tetrachloride], after SiMe₃(NMe₂) [(dimethylamino)trimethylsilane], on two surfaces. The first is each member in turn, and the second is amorphous SiO₂ with 4.1 OH per nm²"], "method": "Plane-wave PAW DFT, on periodic slabs. Learned potentials quenched any glass and proposed the poses and paths, and r²SCAN+rVV10 refined the lowest, so it gives the structures, bond lengths and charges. The other functionals' energies are single points on those structures, with hybrids only where the slab has a gap. A lower pose or path may exist, and only a few sorts of first reaction were searched. On a layer those were up to three sorts at what is left of the surface, and one attack on the inhibitor.", "known_errors": "Such calculations failed our test of whether they predict a measured selectivity. A kinetic rule, which we fixed beforehand, turned their energies into a call of growth on one surface, on the other, or with no selectivity. It was right for 22 of 50 published cases (44%), where always saying “no selectivity” is right for 25. Of the 25 selective cases it got 6 and had 3 backwards, and it called 9 of the other 25 selective. Where all the functionals agreed it was right for 19 of 38. On 24 further cases it got 11, as does that same guess. This tests the slabs, the energies and that rule together, and says nothing of any one energy's accuracy. The simpler comparisons of rates that are given here weren't tested themselves, and neither they nor the methods' agreement should be read as a forecast of whether or where a film grows. Each surface is one small, ideal patch, which is taken to stay as it is. A rate is that of the most reactive site that was found, however scarce, so a face with few such sites can seem as reactive as one with many. Steps, grain boundaries, dirt, later reactions, the precursor's decomposition in the gas and the growth of nuclei are left out, so a ratio of first steps' rates isn't a film's selectivity. This method's transition states missed our check against measurements: r²SCAN+rVV10 put 18 of 19, mostly of small molecules on silicon and metals, lower against the gas than experiments do, and was off by 0.38 eV on average (76% of their mean size, or 3.7 decades in a rate at 250 °C), and rev-vdW-DF2 by 0.30 eV (59%). A second check judged r²SCAN+rVV10's mean errors by pass marks that we fixed beforehand. Its measurements are mostly of small molecules, and its desorptions mostly of weakly bound ones, near 200 K. The 55 free-energy barriers to desorption from metals were 22% off, mostly too high, which passes, but is no better than guessing one value for all (rev-vdW-DF2 was 30% off, mostly too low, and misses). Without Au and Ag r²SCAN+rVV10's error is 32%, which would miss. The 31 on bare oxides and graphite were 18% off, which passes (rev-vdW-DF2 was 29% off, and misses). The 20 prefactors of desorption were 1.5 decades off, mostly too high, which only just passes, but is no better than guessing one value for all. The 16 free-energy barriers to a first reaction on metals were 26% off, mostly too low, which misses (rev-vdW-DF2 was 26% off, mostly too low, and misses). The 14 free-energy barriers to a layer's decomposition on metals were 51% off, mostly too high, which misses, and is no better than guessing one value for all (rev-vdW-DF2 was 50% off, and misses). The worst was four times too high, in a perfect layer that left its fragments no free site, and 3 more layers gave no value. The 10 chances that a precursor reacts at a collision were 4.2 decades off, too high in 8, which misses, and is no better than guessing one value for all (rev-vdW-DF2 was 4.0 decades off, too high in 8, and misses). About half of those references are our estimates from the dose that saturates a face, whereas the calculation is for its best site. The 12 chances that H₂ or CH₄ reacts at a collision with a metal were 1.6 decades off, too high in 12, which passes (rev-vdW-DF2 was 1.0 decades off, too high in 10, and passes). The 43 full layers' densities were 27% off, which misses. On metals the outcome was right for 42 of 43 molecules that react on heating, and 18 of 27 that leave whole, which misses. Another 5 of its slowest cases hadn't ended. No rate was checked for a precursor of Mo, Ru or Hf, on a native oxide, or for any precursor on a layer. The W₂N(001) slab isn't in its lowest form. The values here count from the slab as it was prepared, unless they say otherwise. The SiO₂ slab isn't in its lowest form. The values here count from the slab as it was prepared, unless they say otherwise.", "definitions": "Energies are electronic ones, in eV, with no zero-point term. A binding energy, a top and a reaction energy count from the surface and the molecule apart, and are negative where they lie lower. A reaction's top is its highest saddle, or what stands in for one, and its products may lie higher still. Its barrier is that top above the whole molecule's bound state, as it's given. No barrier was searched between that state and the gas or a path's start, so the desorption barrier is taken as the binding's size. A reaction's values are those of the site where its path was followed, and its product may lie lower at another. A table of the fastest reaction's rates takes each method's own fastest at each temperature. But on a layer each reaction's way in from the gas was followed too, and gives the top where it's the harder step. A layer's loss counts from the intact layer, with any co-reactant apart. It's that of one of the better-held molecules, so a weaker one may go sooner, and the last ones later. A method that has no value for it is given r²SCAN+rVV10's in the fates. Those and the uptakes are a freshly dosed layer's, before any co-reactant. A star marks what is bound to the surface, and ·H a molecule or ligand that has taken up a hydrogen.", "rates": {"about": "Rates are by transition-state theory, from each named method's energies on r²SCAN+rVV10's structures, with a value for each temperature. The spread is the range of the methods' logarithms. rev-vdW-DF2 and optB88-vdW are close kin, so their agreement shows little. Gases are ideal, with their translation, rigid rotation, symmetry number and spin. Calculated vibrations are r²SCAN+rVV10's harmonic ones, of the whole molecule and of the surface's light atoms that it engages. A small imaginary one counts as real, and any under 50 cm⁻¹ is raised to that. Vibrations from the clean face are r²SCAN+rVV10's harmonic ones for the same sort of state without the inhibitor, so they leave out any entropy that crowding takes. Estimated vibrations come from a rule of ours, which turns a gas's rigid motions into soft vibrations and is fitted to calculated ones, so their prefactors are only typical ones. On 919 calculated states, most of them outside that fit, it misses the free energy's thermal part by 12% on average (about 13-fold in a rate at 280 °C), and by far more with bulky ligands, so it's shifted to match a like calculated state where there is one. Every site is taken to cover 0.2 nm², to match the calculated one, to ignore its neighbours and to trap each molecule that strikes it while it's empty. Desorption follows from that by detailed balance. “At once” marks a constant over kT/h, about 10¹³ s⁻¹, where this theory fails and no spread is given. A reaction's rate is how fast an unreacted site is converted for good, if that were its only reaction. A product can fall back until its by-product leaves, or until a further step uses it up, which is assumed to take a second. Only the time that a site spends unreacted is counted, so a rate can exceed that step's. A layer's group that leaves as a molecule counts as lost only once it's in the gas. An H atom that splits off an arriving molecule on a metal is assumed not to return. The rate includes the wait for a molecule, so it can't exceed the collisions, and methods that all reach that limit may still differ on the barrier. Tunnelling, other conformers and a weakly bound molecule's free gliding are left out, so the spread isn't the whole error. These are single steps on an ideal face, and not rates of growth.", "celsius": [150, 250, 350], "pressures_Pa": {"inhibitor": 100, "co-reactant": 100}}, "surfaces": {"W₂N(001)": {"is": "bare tetragonal W₂N(001), of the β-Mo₂N type", "note": "This ordered crystal is a model of the cubic phase, whose N atoms are disordered.", "work_function_eV": {"r²SCAN+rVV10": 3.89}}, "SiO₂": {"is": "amorphous SiO₂ with 4.1 OH per nm²", "note": "This is one patch of 1.5 nm² of one glass, whose sites differ from each other and from other patches'. It has strained small rings, and hollows about 5 Å deep.", "slab's_band_edges_from_the_vacuum_eV": {"r²SCAN+rVV10": {"highest_filled": -8.15, "lowest_empty": -1.93}, "HSE06-D3(BJ)": {"highest_filled": -9.09, "lowest_empty": -1.75}}}}, "precursor_on_the_clean_surfaces": {"W₂N(001)": {"whole_molecule": {"held_by": "4 bonds between its Cl and the face's W", "shortest_distances_Å": {"its Cl to the face's W": 2.51}, "its_most_stretched_bond": "Hf–Cl, by 9%", "bader_charge_of_the_bound_molecule_e": -0.8, "binding_energy_eV": {"r²SCAN+rVV10": -4.76, "rev-vdW-DF2": -4.01, "optB88-vdW": -3.96, "spread": "0.80 eV (17%)"}, "vibrations": "calculated", "desorption": {"log10_prefactor_per_second_at_250_C": 18.7, "log10_rate_constant_per_second": {"r²SCAN+rVV10": [-36.7, -26.1, -18.9], "rev-vdW-DF2": [-27.7, -18.8, -12.8], "optB88-vdW": [-27.2, -18.4, -12.5], "spread": [7.7, 6.4]}}}, "fastest_reaction_by_r²SCAN+rVV10_at_250_C": {"equation": "HfCl₄ → HfCl₃* + Cl*", "doubts": ["Some of these results are doubtful; see the notes after them."], "sort": "scission of its Hf–Cl bond", "lengths_at_its_top_Å": {"Hf–Cl, parting": 4.16}, "bader_charge_of_the_gas's_atoms_at_its_end_e": -0.94, "reaction_energy_eV": {"r²SCAN+rVV10": -4.01, "rev-vdW-DF2": -3.27, "optB88-vdW": -3.26, "spread": "0.75 eV (19%)"}, "vibrations": "calculated", "log10_prefactor_per_second_at_250_C": 13.2, "notes_on_the_results": {"doubts": ["By r²SCAN+rVV10 at 250 °C its product mostly falls back, so its rate rests on the assumed further step, and would be higher if that is quicker, as when its parts move apart on the metal or one of them desorbs."]}}}, "SiO₂": {"cell": "1.45 nm², 101 atoms before the gas, 1×1 k-points and 540 eV", "whole_molecule": {"held_by": "2 bonds between its Hf and the face's O and 2 hydrogen bonds between its Cl and the face's H", "shortest_distances_Å": {"its Hf to the face's O": 2.32, "its Cl to the face's H": 2.36}, "its_most_stretched_bond": "Hf–Cl, by 6%", "bader_charge_of_the_bound_molecule_e": -0.04, "binding_energy_eV": {"r²SCAN+rVV10": -1.32, "rev-vdW-DF2": -1.03, "optB88-vdW": -1.28, "HSE06-D3(BJ)": -1.36, "ωB97M-V": -1.44, "spread": "0.41 eV (31%)"}, "vibrations": "calculated", "desorption": {"log10_prefactor_per_second_at_250_C": 17.4, "log10_rate_constant_per_second": {"r²SCAN+rVV10": [3.0, 5.7, 7.6], "rev-vdW-DF2": [6.4, 8.5, 9.9], "optB88-vdW": [3.5, 6.2, 8.0], "HSE06-D3(BJ)": [2.5, 5.4, 7.3], "ωB97M-V": [1.6, 4.6, 6.7], "spread": [4.8, 3.9, 3.2]}}}, "fastest_reaction_by_r²SCAN+rVV10_at_250_C": {"equation": "O–H* + HfCl₄ → O–HfCl₃* + HCl", "sort": "exchange of its Cl with the face's O–H", "lengths_at_its_top_Å": {"O–H, parting": 1.39, "H–Cl, forming": 1.43, "Hf–O, forming": 2.1}, "reaction_energy_with_the_by_product_in_the_gas_eV": {"r²SCAN+rVV10": -0.56, "rev-vdW-DF2": -0.43, "optB88-vdW": -0.59, "HSE06-D3(BJ)": -0.66, "ωB97M-V": -0.67, "spread": "0.24 eV (43%)"}, "desorption_barrier_of_the_by_product_eV": {"r²SCAN+rVV10": 0.5, "rev-vdW-DF2": 0.4, "optB88-vdW": 0.49, "HSE06-D3(BJ)": 0.43, "ωB97M-V": 0.49, "spread": "0.10 eV (20%)"}, "vibrations": "calculated", "log10_prefactor_per_second_at_250_C": 12.5}}}, "inhibitor_on_the_clean_surfaces": {"SiO₂": {"cell": "1.45 nm², 101 atoms before the gas, 1×1 k-points and 540 eV", "whole_molecule": {"held_by": "1 hydrogen bond between its N and the face's H", "shortest_distances_Å": {"its N to the face's H": 1.61}, "its_most_stretched_bond": "Si–N, by 3%", "bader_charge_of_the_bound_molecule_e": 0.12, "binding_energy_eV": {"r²SCAN+rVV10": -1.08, "rev-vdW-DF2": -1.06, "optB88-vdW": -1.3, "HSE06-D3(BJ)": -1.18, "ωB97M-V": -1.06, "spread": "0.24 eV (22%)"}, "vibrations": "calculated", "desorption": {"log10_prefactor_per_second_at_250_C": 18.4, "log10_rate_constant_per_second": {"r²SCAN+rVV10": [6.5, 8.8, 10.3], "rev-vdW-DF2": [9.0, 10.5], "optB88-vdW": [4.0, 6.7, 8.6], "HSE06-D3(BJ)": [5.4, 9.6], "ωB97M-V": [6.9, 9.1, 10.6]}}}, "fastest_reaction_by_r²SCAN+rVV10_at_250_C": {"equation": "O–H* + SiMe₃(NMe₂) → O–SiMe₃* + HNMe₂", "doubts": ["Some of these results are doubtful; see the notes after them."], "sort": "exchange of its NMe₂ with the face's O–H", "lengths_at_its_top_Å": {"O–H, parting": 2.16, "H–N, forming": 1.02, "Si–O, forming": 1.93}, "reaction_energy_with_the_by_product_in_the_gas_eV": {"r²SCAN+rVV10": -0.99, "rev-vdW-DF2": -0.92, "optB88-vdW": -1.02, "HSE06-D3(BJ)": -1.01, "ωB97M-V": -1.0, "spread": "0.10 eV (10%)"}, "desorption_barrier_of_the_by_product_eV": {"r²SCAN+rVV10": 0.51, "rev-vdW-DF2": 0.47, "optB88-vdW": 0.66, "HSE06-D3(BJ)": 0.54, "ωB97M-V": 0.54, "spread": "0.19 eV (37%)"}, "vibrations": "calculated", "log10_prefactor_per_second_at_250_C": 12.1, "notes_on_the_results": {"doubts": ["An approximate top stands in for its transition state, so its rate is rough.", "Its top is a saddle that a separate search of ours found, and wasn't converged again here."]}}}}, "inhibitor_layers": {"W₂N(001)": {"form": "a layer of SiC₅H₁₄N from SiMe₃(NMe₂), held by C–W and N–W bonds (SiMe₃(NMe₂) → SiC₅H₁₄N* + ½ H₂)", "molecules_in_the_cell": 3, "molecules_per_nm2": 2.0, "height_Å": 5.2, "bonds_to_the_face": {"C–W": {"for_each_molecule": 1.0, "mean_Å": 2.22}, "N–W": {"for_each_molecule": 1.0, "mean_Å": 2.37}}, "share_of_the_face_hidden_from_above": 0.82, "widest_opening_from_above_Å": 3.2, "widest_opening_with_one_missing_Å": 4.8, "energy_of_adding_the_first_eV": {"r²SCAN+rVV10": -2.16, "rev-vdW-DF2": -1.74}, "loss_by_heat": {"equation": "C₅H₁₄NSi* → CH₂* + C₄H₁₂NSi*", "doubts": ["Only the scission of one of each molecule's Si–C bonds was searched. Its other bonds may part far sooner.", "Some of these results are doubtful; see the notes after them."], "reaction_energy_eV": {"r²SCAN+rVV10": 0.77, "rev-vdW-DF2": 0.75, "optB88-vdW": 0.79, "spread": "0.04 eV (5%)"}, "vibrations": "calculated and estimated", "log10_rate_of_crossing_its_top_per_molecule_per_second": {"r²SCAN+rVV10": [-2.4, 0.5, 2.6], "rev-vdW-DF2": [-2.0, 0.9, 2.9], "optB88-vdW": [-3.2, -0.1, 2.0], "spread": [1.2, 1.0, 0.9]}, "notes_on_the_results": {"doubts": ["By r²SCAN+rVV10 at 250 °C its product mostly falls back, so its rate of crossing is an upper limit on its decomposing by this path.", "Its saddle is DFT's version of a proposed path's top, and wasn't joined to the reactants and the product, so a higher one may lie on the way.", "In C₅H₁₄NSi* → CH₂* + C₄H₁₂NSi* nothing was followed to the gas. Its products were reached by no joined path, and may still lie far above their lowest places. So the molecule may decompose nearly as fast as it crosses that top."]}}}, "SiO₂": {"form": "a layer of SiC₃H₉ from SiMe₃(NMe₂), held by Si–O bonds, in place of some of the face's H (SiMe₃(NMe₂) + H* → SiC₃H₉* + C₂H₇N)", "molecules_in_the_cell": 4, "molecules_per_nm2": 2.8, "height_Å": 3.1, "bonds_to_the_face": {"Si–O": {"for_each_molecule": 1.0, "mean_Å": 1.67}}, "share_of_the_face_hidden_from_above": 0.79, "widest_opening_from_above_Å": 3.2, "widest_opening_with_one_missing_Å": 5.1, "face's_protons_left_in_the_cell": {"O–H": 2}, "energy_of_adding_the_first_eV": {"r²SCAN+rVV10": -1.06, "rev-vdW-DF2": -0.97, "optB88-vdW": -1.11, "HSE06-D3(BJ)": -1.12, "ωB97M-V": -1.06, "spread": "0.15 eV (14%)"}, "loss_by_heat": {"equation": "C₃H₉OSi* + H* → C₃H₁₀OSi", "doubts": ["Some of these results are doubtful; see the notes after them."], "reaction_energy_with_the_by_product_in_the_gas_eV": {"r²SCAN+rVV10": 2.16, "rev-vdW-DF2": 1.95, "optB88-vdW": 2.21, "HSE06-D3(BJ)": 2.31, "ωB97M-V": 2.17, "spread": "0.36 eV (17%)"}, "vibrations": "calculated and estimated", "log10_rate_per_molecule_per_second": {"r²SCAN+rVV10": [-5.6, -1.4], "rev-vdW-DF2": [-3.7, -0.4, 1.9], "optB88-vdW": [-6.0, -1.5, 1.2], "HSE06-D3(BJ)": [-7.2, -2.5, 0.2], "ωB97M-V": [-5.7, -1.7, 0.8]}, "notes_on_the_results": {"doubts": ["Its top has no imaginary vibration among the atoms that were moved, so it's very flat, or needs more of the face to move.", "A path with a saddle 0.28 eV lower was passed over, for its poorer product or its other stages.", "The step C₃H₉OSi* + H* → C₃H₁₀OSi uses up a cell's 2 remaining acidic H, so by itself it can take at most 2 of its 4 molecules, and only thins the layer.", "The layer is crowded, in that its weakest molecule gains 0.4 eV less than a lone one in r²SCAN+rVV10. Any one molecule's loss can relieve that, so a fast loss may only thin the layer."]}}, "loss_by_H₂O": {"equation": "C₃H₉Si* + H₂O → C₃H₁₀OSi + H*", "doubts": ["Some of these results are doubtful; see the notes after them."], "reaction_energy_with_the_by_product_in_the_gas_eV": {"rev-vdW-DF2": 0.29, "optB88-vdW": 0.51, "HSE06-D3(BJ)": 0.46, "ωB97M-V": 0.45}, "vibrations": "calculated", "log10_rate_per_molecule_per_second": {"rev-vdW-DF2": [-12.5, -9.8], "HSE06-D3(BJ)": [-14.0, -11.0, -9.0], "ωB97M-V": [-10.5, -8.6]}, "notes_on_the_results": {"doubts": ["The layer is crowded, in that its weakest molecule gains 0.4 eV less than a lone one in r²SCAN+rVV10. Any one molecule's loss can relieve that, so a fast loss may only thin the layer."]}}}}, "precursor_on_a_full_layer": {"SiO₂": {"note": "These take the layer as given, though r²SCAN+rVV10 doesn't show it to stay at 350 °C.", "cell": "1.45 nm², with 149 atoms in the slab and its layer, 1×1 k-points and a cutoff of 540 eV", "whole_molecule": {"held_by": "no bond or hydrogen bond, going by distances", "shortest_distances_Å": {"its Hf to an inhibitor's C": 2.93}, "height_of_its_Hf_above_the_undisturbed_layer's_highest_heavy_atom_Å": 0.3, "bader_charge_of_the_bound_molecule_e": -0.02, "binding_energy_eV": {"r²SCAN+rVV10": -0.53, "rev-vdW-DF2": -0.39, "optB88-vdW": -0.66, "HSE06-D3(BJ)": -0.67, "ωB97M-V": -0.62, "spread": "0.28 eV (53%)"}, "vibrations": "estimated"}, "fastest_reaction_by_r²SCAN+rVV10_at_250_C": {"equation": "O–H* + HfCl₄ → O–HfCl₃* + HCl", "doubts": ["Some of these results are doubtful; see the notes after them."], "sort": "exchange of its Cl with the face's O–H", "lengths_at_its_top_Å": {"O–H, parting": 1.55, "H–Cl, forming": 1.36, "Hf–O, forming": 2.05}, "vibrations": "calculated and from the clean face and estimated", "log10_prefactor_per_second_at_250_C": 11.6, "notes_on_the_results": {"doubts": ["Its product is a lower form that another search met, perhaps at another place, and no path to that form was searched."]}}, "other_reactions": [{"equation": "O–[C₃H₉Si]* + HfCl₄ → O–HfCl₃* + [C₃H₉Si]Cl, where the inhibitor's group is in square brackets", "doubts": ["Some of these results are doubtful; see the notes after them."], "notes_on_the_results": {"doubts": ["Its saddle wasn't followed down to the reactants and the products.", "Its product is a lower form that another search met, perhaps at another place, and no path to that form was searched."]}}]}}, "precursor_on_a_layer_with_one_molecule_missing": {"W₂N(001)": {"note": "These take the layer as given, though r²SCAN+rVV10 doesn't show it to stay at 250 or 350 °C.", "not_searched": ["No further reaction was searched, since in the learned potential the precursor reacts freely with the face itself."], "whole_molecule": {"held_by": "bonding of its Hf to the face's W and bonding of its Cl to the face's W", "shortest_distances_Å": {"its Cl to the face's W": 2.48, "its Hf to the face's W": 3.0}, "height_of_its_Hf_above_the_undisturbed_layer's_highest_heavy_atom_Å": -2.7, "bader_charge_of_the_bound_molecule_e": -0.73, "binding_energy_eV": {"r²SCAN+rVV10": -3.76, "rev-vdW-DF2": -3.12, "optB88-vdW": -3.14, "spread": "0.64 eV (17%)"}, "vibrations": "estimated", "desorption": {"log10_prefactor_per_second_at_250_C": 18.6, "log10_rate_constant_per_second": {"r²SCAN+rVV10": [-25.5, -17.1, -11.3], "rev-vdW-DF2": [-17.9, -10.9, -6.2], "optB88-vdW": [-18.0, -11.0, -6.3], "spread": [7.6, 6.2, 5.1]}}}, "fastest_reaction_by_r²SCAN+rVV10_at_250_C": {"equation": "HfCl₄ → HfCl₃* + Cl*", "doubts": ["Some of these results are doubtful; see the notes after them."], "sort": "scission of its Hf–Cl bond", "lengths_at_its_top_Å": {"Hf–Cl, parting": 3.07}, "reaction_energy_eV": {"r²SCAN+rVV10": -3.5, "rev-vdW-DF2": -2.84, "optB88-vdW": -2.88, "spread": "0.66 eV (19%)"}, "vibrations": "from the clean face and estimated", "log10_prefactor_per_second_at_250_C": 13.1, "notes_on_the_results": {"doubts": ["By r²SCAN+rVV10 at 250 °C its product mostly falls back, so its rate rests on the assumed further step, and would be higher if that is quicker, as when its parts move apart on the metal or one of them desorbs."]}}}, "SiO₂": {"note": "These take the layer as given, though r²SCAN+rVV10 doesn't show it to stay at 350 °C.", "cell": "1.45 nm², with 137 atoms in the slab and its layer, 1×1 k-points and a cutoff of 540 eV", "whole_molecule": {"held_by": "bonding of its Hf to the face's O", "shortest_distances_Å": {"its Hf to the face's O": 2.35}, "height_of_its_Hf_above_the_undisturbed_layer's_highest_heavy_atom_Å": -0.4, "bader_charge_of_the_bound_molecule_e": -0.06, "binding_energy_eV": {"r²SCAN+rVV10": -0.91, "rev-vdW-DF2": -0.67, "optB88-vdW": -0.95, "HSE06-D3(BJ)": -0.96, "ωB97M-V": -1.04, "spread": "0.37 eV (41%)"}, "vibrations": "estimated", "desorption": {"log10_prefactor_per_second_at_250_C": 17.4, "log10_rate_constant_per_second": {"r²SCAN+rVV10": [6.4, 8.5, 9.9], "rev-vdW-DF2": [9.2, 10.8, 11.9], "optB88-vdW": [5.9, 8.1, 9.6], "HSE06-D3(BJ)": [8.0], "ωB97M-V": [4.8, 7.2, 8.8]}}}, "fastest_reaction_by_r²SCAN+rVV10_at_250_C": {"equation": "O–H* + HfCl₄ → O–HfCl₃* + HCl", "sort": "exchange of its Cl with the face's O–H", "lengths_at_its_top_Å": {"O–H, parting": 1.37, "H–Cl, forming": 1.45, "Hf–O, forming": 2.12}, "desorption_barrier_of_the_by_product_eV": {"r²SCAN+rVV10": 0.49, "rev-vdW-DF2": 0.39, "optB88-vdW": 0.46, "HSE06-D3(BJ)": 0.42, "ωB97M-V": 0.45, "spread": "0.10 eV (20%)"}, "vibrations": "calculated and from the clean face and estimated", "log10_prefactor_per_second_at_250_C": 13.1}, "other_reactions": [{"equation": "O–[C₃H₉Si]* + HfCl₄ → O–HfCl₃* + [C₃H₉Si]Cl, where the inhibitor's group is in square brackets"}]}}, "run_times": {"about": "Measured hours of all the calculations that this pair draws on, most of which other records share. A card is a GPU.", "programs": ["dft", "dft", "PET-MAD-S 1.6.0", "dft-python", "simple-dftd3 1.7"], "r²SCAN+rVV10": {"core_hours": 3077.5}, "rev-vdW-DF2": {"core_hours": 126.26}, "optB88-vdW": {"core_hours": 152.33}, "HSE06-D3(BJ)": {"core_hours": 7.78, "card_hours": 0.2}, "ωB97M-V": {"core_hours": 23.59, "card_hours": 0.39}, "searches, and other runs": {"core_hours": 454.47, "card_hours": 0.2}}}